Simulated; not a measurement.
{"formula": "Sc3ON2", "space_group": "Immm", "property": "orbital make-up of the electronic states", "method": {"name": "r²SCAN, with Löwdin's projections of the states", "program": "our DFT code", "known_error": "In our tests on 61 crystals, our DFT code and VASP agreed within 0.05 eV on a centre and 1 point on a share nine times in ten, but another choice of orbitals often changes a share by 10 to 60% of itself, and typically moves a centre by 0.1 eV, or by 0.3 for an early metal's d and 0.7 for a metal's p."}, "notes": ["Our DFT code projects the states on free atoms' orbitals, made orthogonal by Löwdin's method, and our own script averages over energy, so counts and shares are approximate.", "A shell's centre is the mean energy of the middle 80% of its filled states, over all its element's atoms, and its marks are the means around their 10% and 90% points. Its count includes its share of the bonds, so a formally empty shell has one too.", "What a shell has below the lowest energy that is counted, as in the 2s bands of N, O and F, is left out, so its count can be short.", "Energies are from the Fermi level, and states are counted down to −12 eV. A shell may have gaps between its marks, so its centre is a mean and needn't be a level. Weight in a distant band can pull a mark far out, and the centre too.", "Densities of states are of both spins, and are converged to about 5%, except beside narrow peaks and in dips. Those at the Fermi level are averaged over about 0.1 eV, so beside a steep edge they take in its tail.", "The rest of the states lies in shells that aren't named, such as most elements' outer s, or in no orbital, as between the atoms. Most metals' empty p shells aren't projected on, so their neighbours' counts and shares take in part of that weight.", "The d shell of Sc is wide enough to take in part of the neighbours' states, so its weight in the filled states and at the Fermi level can be too high."], "structure": {"cell": {"a": 3.164, "b": 4.473, "c": 9.504}, "sites": [["Sc", "2a", 0, 0, 0], ["Sc", "4i", 0, 0, 0.3273], ["O", "2d", 0.5, 0, 0.5], ["N", "4j", 0.5, 0, 0.1662]], "relaxed_in": "r²SCAN", "starting_structure": "a calculated one from the Alexandria database"}, "values": {"filled_shells": {"Sc 3d": {"electrons_per_atom": 1.5, "centre_eV": -4.27, "lower_mark_eV": -6.9, "upper_mark_eV": -0.5}, "O 2p": {"electrons_per_atom": 5.0, "centre_eV": -6.62, "lower_mark_eV": -7.3, "upper_mark_eV": -5.1}, "N 2p": {"electrons_per_atom": 4.3, "centre_eV": -4.44, "lower_mark_eV": -5.7, "upper_mark_eV": -3.5}}, "states_at_the_fermi_level_per_eV_per_atom": 0.2, "mean_states_per_eV_per_atom_in_ranges_from_the_fermi_level": {"−1.5 to 0 eV": 0.11, "−0.3 to 0 eV": 0.18, "0 to 0.3 eV": 0.23, "0 to 1.5 eV": 0.34}, "shares_at_the_fermi_level_percent": {"Sc 3d": 87, "N 2p": 8, "O 2p": 3, "the rest": 2}, "states_at_the_fermi_level_per_eV_per_atom_of_its_element": {"Sc 3d": 0.36, "O 2p": 0.038, "N 2p": 0.047}}, "ground_state": {"method": "r²SCAN", "program": "our DFT code", "energy_above_hull_meV_per_atom": 0, "magnetic_order": "none"}, "notes_on_the_results": {"notes": ["Within 1.5 eV of the Fermi level the density of states, per eV and atom and averaged over about 0.1 eV, is highest (0.49) at +1.45 eV. Within 1.5 eV of the Fermi level it is lowest (0.025) at the lower end of that range."]}, "run_times": {"this_property": ["Our DFT code, r²SCAN single point with density of states (6 atoms, 12×12×12 k-mesh, 22×22×22 k-mesh for the density of states): 21 s on 16 vCPUs (AMD EPYC)."]}}